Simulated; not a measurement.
{"formula": "La2Hf2O7", "space_group": "Fd-3m", "property": "the electronic and static permittivities, Born charges and optical vibrations at Γ", "method": {"name": "the dielectric response, starting from the crystal as relaxed in BLYP", "program": "our DFT code", "run_in": "BLYP", "as_run": ["Our DFT code calculated the response to a field and the vibrations at Γ by perturbation theory in BLYP, for the relaxed crystal."], "by_quantity": ["birefringence: BLYP, of the electrons alone, at long wavelengths; in size", "refractive index: BLYP, of the electrons alone, at long wavelengths"], "in_general": "Perturbation theory gives the electronic permittivity and, except in most magnets, the Born charges. Where it can't take the ground state's functional, another stands in. Harmonic vibrations give the ions' part. Against measurements, r²SCAN's electronic permittivity was typically 5% off (HSE06's 2%), at worst 31% high or 66% low, and the top frequency 3%. Across 120 crystals, r²SCAN's static permittivity was typically 4% off below 20, and 21% above. Our DFT code gives the electrons' response and force constants. A repeat uses VASP. Our own scripts take slopes where runs give only forces or Berry phases, impose symmetry and sum rules, find the modes, and apply Gonze and Lee's formulas."}, "notes": ["Our DFT code calculated the response to a field and the vibrations at Γ by perturbation theory in BLYP, for the relaxed crystal."], "structure": {"origin_choice": 2, "cell": {"a": 10.942}, "sites": [["La", "16c", 0, 0, 0], ["Hf", "16d", 0.5, 0.5, 0.5], ["O", "8a", 0.125, 0.125, 0.125], ["O", "48f", 0.4206, 0.125, 0.125]], "relaxed_in": "BLYP", "starting_structure": "a calculated one from the Materials Project"}, "values": {"electronic_permittivity": 4.51, "static_permittivity": 34.2, "refractive_index": 2.124, "birefringence": 0, "lowest_optical_vibration_at_Γ_in_cm⁻¹": 33, "highest_vibration_at_Γ_without_the_longitudinal_shift_in_cm⁻¹": 714, "highest_vibration_at_Γ_with_the_longitudinal_shift_in_cm⁻¹": 714}, "notes_on_the_results": {"notes": ["Electronic permittivity ε∞, with the ions held: 4.51. Well below the gap and above the vibrations, the mean gives a refractive index of 2.124.", "Born charges in e, as means over directions: La +4.08, Hf +5.47 (principal values +4.77, +5.81 and +5.81), O1 −2.77, O2 −2.72 (principal values −3.82, −2.42 and −1.92).", "Static permittivity, with the ions free and the cell held: 34.2. Of the 29.7 that the ions add to the mean, 10.3 comes from the vibration at 265 cm⁻¹ (kinetic energy 53% O, 34% Hf and 13% La), 6.19 from that at 125 cm⁻¹ (81% La and 13% O) and 6.09 from that at 157 cm⁻¹ (64% Hf and 27% O). The lowest vibration that adds 0.1 or more is at 76 cm⁻¹ (51% La and 43% Hf), and adds 5.65. The polar vibrations' mean frequency, weighted by what each adds and taken over inverse squares, is 130 cm⁻¹.", "Optical vibrations at Γ, without the longitudinal shift, run from 33 to 714 cm⁻¹, and number 63. The lowest one's kinetic energy is 99% La, and the highest one's 100% O. With the field that a long polar wave brings, the polar vibrations reach 608 cm⁻¹ at most, so the highest frequency is still the 714 of one that isn't polar."]}, "run_times": {"this_calculation": ["Our DFT code, BLYP DFPT Γ-point phonons, permittivity and Born charges with their ground state (22 atoms, 3×3×3 k-mesh, further k-points of its own for the field's response): 29 s on 16 vCPUs (AMD EPYC)."]}}